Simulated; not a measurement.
{"formula": "CaGe3Se4", "space_group": "Pm", "property": "relaxed structure and formation energy", "method": {"name": "r²SCAN", "program": "dft", "known_error": "On compounds other than oxides and halides in our tests, it missed measured formation enthalpies by 0.06 eV per atom and volumes by 1.6% on average. Its competing phases and elements may have used any of our builds. Put on one zero, their energies agreed within 0.13 meV per atom in nine of ten, but about one magnetic run in fifty ended in another state."}, "notes": ["A learned potential took the relaxation's first steps, and DFT finished it. No distortion of lower symmetry was looked for, except any that an order of spins or orbitals brings, so the crystal may be unstable against one.", "The hull is built from a list of measured and predicted phases of these elements, in the same method. Most of those were relaxed by a learned potential and then loosely by DFT, which in a few left the potential's cell as it was.", "A label such as Ge1 counts that element's sites, in the structure's order.", "The formation energy is relative to fcc Ca, diamond Ge and trigonal Se.", "Our list of phases has no other structure of this formula, so none was compared."], "structure": {"cell": {"a": 4.253, "b": 3.983, "c": 11.694, "beta": 91.4}, "sites": [["Ca", "1a", 0, 0, 0], ["Ge", "1a", 0.0261, 0, 0.5026], ["Ge", "1b", 0.48, 0.5, 0.2362], ["Ge", "1b", 0.5051, 0.5, 0.734], ["Se", "1a", 0.083, 0, 0.2521], ["Se", "1a", 0.91, 0, 0.7411], ["Se", "1b", 0.4238, 0.5, 0.5156], ["Se", "1b", 0.4975, 0.5, 0.0136]], "relaxed_in": "r²SCAN", "before_relaxation": {"source": "a calculated one, made by putting other elements into a structure from the Materials Project or the Crystallography Open Database and relaxing it with the learned potential PET-OMat", "space_group": "Pm", "cell": {"a": 4.229, "b": 4.018, "c": 11.745, "beta": 90.3}, "sites": [["Ca", "1a", 0, 0, 0], ["Ge", "1a", 0.0518, 0, 0.4998], ["Ge", "1b", 0.471, 0.5, 0.2377], ["Ge", "1b", 0.5324, 0.5, 0.7314], ["Se", "1a", 0.0583, 0, 0.2555], ["Se", "1a", 0.9452, 0, 0.7417], ["Se", "1b", 0.47, 0.5, 0.5093], ["Se", "1b", 0.4976, 0.5, 0.013]]}}, "values": {"formation_energy_eV_per_atom": -0.687, "energy_above_hull_meV_per_atom": 72, "cohesive_energy_eV_per_atom": 3.67, "band_gap_eV": 0.79, "gap_is_direct": false, "least_direct_gap_eV": 0.83, "density_g_per_cm3": 4.81, "volume_Å3_per_atom": 24.75, "magnetic_order": "none", "dimensions_of_bonding": 3, "is_polar": true, "nearest_neighbours_Å": {"Ge–Se": 2.57, "Ca–Se": 2.91}, "neighbours": {"Ca": "6 Se at 2.91 to 3.04 Å [CaSe₆ octahedron, angles 83 to 97°]", "Ge1": "6 Se at 2.61 to 3.25 Å", "Ge2 and Ge3": "6 Se (3 at 2.57 to 2.63 and 3 at 3.22 to 3.28 Å) [GeSe₃ trigonal pyramid]", "Se1": "5 Ge (2 at 2.62, 1 at 2.95 and 2 at 3.25 Å, the nearest two 99° apart) and 1 Ca at 2.96 Å", "Se2": "5 Ge (2 at 2.63, 1 at 2.84 and 2 at 3.22 Å) and 1 Ca at 3.04 Å", "Se3": "6 Ge (3 at 2.57 to 2.61 and 3 at 3.25 to 3.28 Å)", "Se4": "2 Ge at 2.61 and 3.27 Å and 4 Ca (2 at 2.91 and 2 at 2.93 Å)"}, "shortest_distances_of_other_pairs_Å": {"Ge–Ge": 3.89, "Ca–Ge": 3.94, "Ca–Ca": 3.98}, "lowest_mixture_of_other_formulas": [{"formula": "GeSe2", "space_group": "P2_1/c", "share_of_atoms": 0.562, "formation_energy_eV_per_atom": -0.317, "structure_is_from": "the Materials Project"}, {"formula": "CaSe", "space_group": "Fm-3m", "share_of_atoms": 0.25, "formation_energy_eV_per_atom": -2.324, "structure_is_from": "the Materials Project"}, {"formula": "Ge", "share_of_atoms": 0.188}], "energy_above_that_mixture_meV_per_atom": 72}, "notes_on_the_results": {"notes": ["Through its 6 Se, Ca shares edges with 4 Ca and 8 Ge, and corners with 4 Ca (Ca–Se–Ca 174°) and 2 Ge. Through its 6 Se, Ge1 shares edges with 12 Ge, and corners with 2 Ca and 4 Ge (Ge–Se–Ge 167°). Through their 6 Se, Ge2 and Ge3 each share edges with 4 Ca and 8 Ge, and corners with 6 Ge (Ge–Se–Ge 166 to 179°).", "No moments survive from a start with parallel spins.", "The band gap is indirect, from the zone-boundary point k = (0.5, 0, 0) to a point near k = (0.43, 0, −0.5). At their nearest, the two edges' k-points lie 0.29 Å⁻¹ apart. The least direct gap lies at the zone-boundary point k = (0.5, 0, 0). Here k is in the reciprocal axes of the conventional cell.", "At its size, the gap in r²SCAN is typically 20 to 40% too narrow, by our tests, and can be under half the real one."]}, "run_times": {"relaxation_and_ground_state": ["r²SCAN single point (8 atoms, 50 k-points, spin-polarised): 19 s on 4 vCPUs (Intel Xeon 6975P-C).", "r²SCAN relaxation, 2 runs (8 atoms): 42 s (50 k-points, 13 steps) and 92 s (196 k-points, 11 steps) on 4 vCPUs (Intel Xeon Platinum 8488C).", "r²SCAN single point with band energies, 2 runs (8 atoms, 50 k-points): 20 s (bands at 58 k-points) and 42 s (bands at 118 k-points) on 4 vCPUs (AMD EPYC).", "Together these used 14 vCPU-minutes."]}}